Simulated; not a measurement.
{"property": "how strain changes a hop's barrier", "host": "β-Ga2O3", "formula": "Ga2O3", "defect": "an interstitial K", "symbol": "K_i", "method": "Plane-wave PAW DFT, in a supercell of 170 sites with one k-point away from Γ, Gaussian smearing of 0.01 eV and no symmetry, at 0 K and without vibrations, dispersion or spin–orbit coupling. The starts are the lowest form and the highest saddle of the lowest path for long-range travel that a search with elastic bands had found in r²SCAN, without strain and with an older build. r²SCAN relaxed the atoms to 0.005 eV/Å without strain, and to 0.01 at each strain of the series. The saddle, to twice those forces, came from a minimum-mode search that tested its curvature and order once but not its ends, and was mostly followed by relaxations across that mode and our own Newton steps along it. HSE06 and PBEsol each moved the atoms again, without strain. Each method has its own lattice and elastic constants, and its cutoff's middle is 570 eV in r²SCAN, 510 eV in HSE06 and 510 eV in PBEsol. Each relaxed cell was searched for lower electronic states. A strained one starts from the unstrained structure and magnetic order, so another form may come lower under strain. Dipoles come from the stress less the perfect supercell's, averaged over the defect's own symmetry. Charged formation energies have Kumagai and Oba's correction, with r²SCAN's static permittivity and its slope in the strain. Their dipoles take the band edge's own slope, in place of the program's estimated offset. A barrier is a plain difference of energies.", "known_error": "This kind missed its check against measurements. The main methods missed five measured migration volumes, all small, by 93% of their mean size on average. Only one was in a host with a gap, germanium, where r²SCAN has the right sign but over twice the size. No saddle's anisotropy was checked. A migration volume can depend on the supercell's size, mostly in oxides and Ge. In r²SCAN a larger supercell changed 13 of 77 migration volumes by over 10% and 0.5 Å³, with a median of 19% among those. Ten of them were among the 32 in oxides, and two among the five in Ge.", "definitions": "Strain and stress are positive in tension. The conventional cell's a lies along x and its b in the plane of x and y, and tensors are listed as xx, yy, zz, yz, xz and xy. The elastic dipole is minus the formation energy's slope in the strain, with the atoms' chemical potentials fixed. The relaxation volume is that energy's slope in the pressure, where 1 Å³ is 6.24 meV/GPa. It's the crystal's change of volume at a fixed number of sites. An atom's listed neighbours are only its nearest, and may leave out bonds that are over about a tenth longer. A charged defect's values depend on where its electrons go, and have the Fermi level tied to the valence band's top unless they name the conduction band. Where a strain splits either edge, dipoles and slopes take its mean. The barrier is the saddle's energy over the lowest form's, which needn't lie beside it, and leaves out the defect's formation. The migration dipole is the saddle's less the mean over the lowest form's orientations, and a positive migration volume means that pressure raises the barrier. Under biaxial strain the crystal is a film on the named plane with a free face, and under uniaxial stress a bar along the named direction with free sides, both by linear elasticity.", "notes": ["Another saddle on the path lay within 0.15 eV of this one, and could become the highest under strain.", "Another form lay within 0.15 eV of the lowest, and could fall below it under strain.", "This charge needn't be the stable one at a given Fermi level.", "Without strain, one such path runs only along one line, or any equivalent one, and the search found none as low that spreads further."], "host_crystal": {"space_group": "C2/m", "a_b_c_Å": {"r²SCAN": [12.256, 3.04, 5.809], "HSE06": [12.279, 3.042, 5.808], "PBEsol": [12.279, 3.047, 5.81]}, "β_in_r²SCAN_degrees": 103.8, "volume_per_atom_Å3": {"r²SCAN": 10.51, "HSE06": 10.53, "PBEsol": 10.56}, "bulk_modulus_GPa": {"r²SCAN": 181, "HSE06": 181, "PBEsol": 168}, "elastic_constants_in_r²SCAN_GPa": {"C11": 243, "C12": 126, "C13": 138, "C15": -20, "C22": 355, "C23": 84, "C25": 13, "C33": 355, "C35": 9, "C44": 55, "C46": 19, "C55": 74, "C66": 99}, "band_gap_eV": {"r²SCAN": 3.02, "HSE06": 4.19, "PBEsol": 2.23}, "gap_under_pressure_meV_per_GPa": {"r²SCAN": 45.0, "HSE06": 46.3, "PBEsol": 45.6}}, "lowest_form": {"charge": 1, "net_spin_μB": 0, "structure_in_r²SCAN": {"point_group_within_0.1_Å": "m", "in_words": "One K has 3 O at 2.21 to 2.33 Å, 4 O at 2.55 to 2.70 Å, 1 Ga at 2.68 Å and 6 Ga at 3.00 to 3.19 Å, and lies 0.77 Å from a site of Ga, which in the perfect crystal has 6 neighbours at a mean 2.00 Å. One Ga lies between the sites, with 3 O at 1.83 to 1.87 Å, 1 O at 2.08 Å and 1 Ga at 2.56 Å. One Ga lies between the sites, with 4 O at 1.79 to 1.87 Å. A site of Ga, which in the perfect crystal has 4 neighbours at a mean 1.84 Å, is empty, with 4 O at 1.77 to 1.89 Å from its middle. The host's other largest moves are O by 0.80 Å, O by 0.45 Å, O by 0.43 Å and Ga by 0.32 Å.", "nearest_atoms_Å": ["Ga 1.89 0.01 0.75", "K -2.66 -0.01 0.59", "Ga -0.46 0.01 -0.93", "O 0.02 0.01 0.88", "O 0.77 0.01 -2.23", "O 2.30 -1.51 -0.19", "O 2.32 1.53 -0.17", "O -1.50 -1.54 -1.09", "O -1.51 1.55 -1.10", "O 3.81 0.01 1.56", "O -4.48 0.01 -0.68", "O -2.14 1.90 1.82", "O -2.13 -1.91 1.85", "Ga 2.80 0.00 3.15", "O -4.42 -0.01 2.51", "Ga -3.55 1.58 2.97", "Ga -3.56 -1.60 2.98", "Ga -1.99 -3.05 0.27", "Ga -2.00 3.05 0.24", "Ga -5.17 -1.61 -0.54"]}, "Bader_charges_and_volumes_in_r²SCAN": "K +0.77 e and 13.3 Å³; Ga +1.97 e and 7.1 Å³; Ga +1.91 e and 8.2 Å³; the perfect host's Ga +1.99 e and 7.7 Å³; the perfect host's O -1.33 e and 12.4 Å³", "elastic_dipole_eV": {"r²SCAN": [22.5, 18.3, 32.3, 0.0, 3.7, 0.0], "HSE06": [23.4, 18.8, 32.5, 0.0, 4.0, 0.0], "PBEsol": [20.0, 15.8, 29.6, 0.0, 2.9, 0.0]}, "relaxation_volume_Å3": {"r²SCAN": 21.3, "HSE06": 21.9, "PBEsol": 20.5}, "relaxation_volume_with_the_Fermi_level_at_the_conduction_band_Å3": {"r²SCAN": 28.5, "HSE06": 29.3, "PBEsol": 27.8}}, "saddle": {"charge": 1, "net_spin_μB": 0, "structure_in_r²SCAN": {"point_group_within_0.1_Å": "1", "in_words": "One K lies between the sites, with 4 O at 2.19 to 2.41 Å, 3 O at 2.59 to 2.83 Å, 2 Ga at 2.60 Å, 3 Ga at 2.79 to 2.81 Å and 1 Ga at 2.98 Å. One O has 3 Ga at 1.89 to 2.08 Å and 1 K at 2.19 Å, and lies 0.78 Å from a site of O, which in the perfect crystal has 3 neighbours at a mean 1.91 Å. The host's other largest moves are Ga by 0.66 Å, O by 0.41 Å, O by 0.35 Å and Ga by 0.32 Å.", "nearest_atoms_Å": ["O -1.09 -0.12 0.07", "K 1.09 0.12 -0.07", "Ga -1.07 -0.12 -1.82", "Ga -0.86 -1.67 1.30", "Ga -0.87 1.49 1.36", "O 2.50 1.51 -1.18", "O 2.29 -1.65 -1.12", "O 1.24 1.45 1.94", "O 1.21 -1.61 1.85", "Ga 3.20 1.52 0.52", "Ga 2.70 -1.77 0.70", "O 3.58 -0.18 1.01", "Ga 2.60 -0.11 -2.43", "O 0.55 -0.08 -2.84", "O 5.47 1.46 0.12"]}, "Bader_charges_and_volumes_in_r²SCAN": "K +0.73 e and 12.7 Å³; O -1.32 e and 11.1 Å³", "elastic_dipole_eV": {"r²SCAN": [28.8, 24.5, 15.0, 0.8, 0.4, 1.4], "HSE06": [28.8, 24.1, 14.2, 0.8, 0.6, 1.4], "PBEsol": [26.2, 22.8, 13.8, 0.7, 0.8, 1.1]}, "relaxation_volume_Å3": {"r²SCAN": 21.1, "HSE06": 20.8, "PBEsol": 21.0}, "relaxation_volume_with_the_Fermi_level_at_the_conduction_band_Å3": {"r²SCAN": 28.4, "HSE06": 28.2, "PBEsol": 28.3}}, "hop": {"largest_moves_between_its_ends": "Ga by (0.9, -0.1, -0.7) Å", "barrier_eV": {"r²SCAN": 0.37, "HSE06": 0.39, "PBEsol": 0.29}, "migration_dipole_eV": {"r²SCAN": [6.2, 6.2, -17.3, 0.8, -3.3, 1.4], "HSE06": [5.4, 5.3, -18.3, 0.8, -3.4, 1.4], "PBEsol": [6.1, 7.0, -15.8, 0.7, -2.1, 1.1]}, "migration_volume_Å3": {"r²SCAN": -0.2, "HSE06": -1.1, "PBEsol": 0.5}, "slopes_of_the_barrier": {"meV_per_%_of_biaxial_strain": {"(0 0 1)": {"r²SCAN": -228, "HSE06": -214, "PBEsol": -230}}, "meV_per_%_of_strain_under_uniaxial_stress": {"[1 0 0]": {"r²SCAN": -89, "HSE06": -85, "PBEsol": -87}}}, "classical_rates_with_an_assumed_prefactor_of_1e13_per_s": {"at_400_°C": {"log10_of_hops_per_s": {"r²SCAN": 10.2, "HSE06": 10.1, "PBEsol": 10.8}, "factor_at_1_GPa_of_pressure": {"r²SCAN": 1.0, "HSE06": 1.1, "PBEsol": 0.95}, "range_of_the_methods_in_decades": 0.7}, "at_1000_°C": "A method's barrier is under 3 kT, so such a rate doesn't apply."}}, "agreement_of_the_methods": "Each of the defect's volumes and slopes has 3 methods. Of the 7 that aren't close to zero, they differ on the sign of 1 (the migration volume), and their range is a median 5% of the largest size.", "series_in_r²SCAN": {"hydrostatic_pressure": {"volume_change_%": [-1.5, 0.0, 1.5], "pressure_GPa": [2.8, 0.0, -2.63], "lowest_form": {"mean_distance_from_K_to_its_3_nearest_O_Å": [2.287, 2.293, 2.3]}, "saddle": {"mean_distance_from_K_to_its_4_nearest_O_Å": [2.305, 2.316, 2.327]}, "barrier_eV": [0.374, 0.369, 0.379]}, "biaxial_strain_on_(0 0 1)": {"strain_%": [-2.0, -1.0, 0.0, 1.0, 2.0], "stress_GPa": [-6.97, -3.54, 0.0, 3.55, 7.05], "volume_change_per_unit_strain": 1.37, "lowest_form": {"mean_distance_from_K_to_its_3_nearest_O_Å": [2.288, 2.287, 2.293, 2.3, 2.311]}, "saddle": {"mean_distance_from_K_to_its_4_nearest_O_Å": [2.297, 2.306, 2.316, 2.326, 2.338]}, "barrier_eV": [0.945, 0.625, 0.369, 0.17, 0.032]}, "uniaxial_stress_along_[1 0 0]": {"strain_%": [-1.0, 0.0, 1.0], "stress_GPa": [-1.54, 0.0, 1.56], "volume_change_per_unit_strain": 0.38, "lowest_form": {"mean_distance_from_K_to_its_3_nearest_O_Å": [2.295, 2.293, 2.292]}, "saddle": {"mean_distance_from_K_to_its_4_nearest_O_Å": [2.316, 2.316, 2.316]}, "barrier_eV": [0.461, 0.369, 0.282]}}, "run_times": ["r²SCAN relaxation and search for lower states of the perfect supercell, in the DFT code (170 atoms): 139 s on 8 vCPUs (AMD EPYC).", "r²SCAN relaxation and search for lower states, in the DFT code (171 atoms): 165 s on 8 vCPUs (AMD EPYC).", "r²SCAN relaxations and searches for lower states under strain of the perfect supercell, in the DFT code, 3 runs (170 atoms): 254 to 506 s each on 8 vCPUs (AMD EPYC).", "r²SCAN relaxations and searches for lower states under strain, in the DFT code (171 atoms): 1,061 s on 8 vCPUs (AMD EPYC).", "r²SCAN saddle search and search for lower states, in the DFT code (171 atoms): 663 s on 8 vCPUs (AMD EPYC).", "r²SCAN saddle searches and searches for lower states under strain, in the DFT code (171 atoms): 1,297 s on 8 vCPUs (AMD EPYC).", "HSE06 relaxation and search for lower states of the perfect supercell, in the DFT code (170 atoms): 29 s on one H200.", "HSE06 relaxation and search for lower states, in the DFT code (171 atoms): 31 s on one H200.", "HSE06 saddle search and search for lower states, in the DFT code (171 atoms): 35 s on one H200.", "PBEsol relaxation and search for lower states of the perfect supercell, in the DFT code (170 atoms): 99 s on 8 vCPUs (AMD EPYC).", "PBEsol relaxation and search for lower states, in the DFT code (171 atoms): 218 s on 8 vCPUs (Intel Xeon).", "PBEsol saddle search and search for lower states, in the DFT code (171 atoms): 237 s on 8 vCPUs (Intel Xeon)."]}